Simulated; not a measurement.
{"step": "Ru(C2H5)Cp(CO)2* → Ru(C2H4)Cp(CO)2* + H*", "covered_by": "CO*, 15 in the cell, or 8.9 a nm²", "abbreviations": {"Cp": "cyclopentadienyl, C5H5"}, "face": "Ru(10-15)", "about": "Part of a network of reactions for the thermal atomic layer deposition of Ru on itself. The slab was cut from the crystal at rev-vdW-DF2's lattice (a = 2.711, c = 4.276 Å), and is 7.2 Å thick, with its lowest 50% of atoms held. It has narrow (0001) terraces, between steps of both close-packed sorts. In rev-vdW-DF2's tests of this slab with Cl, CO and an adatom, a finer k-mesh than the energies' moved an energy of adsorption by up to 0.01 eV (0.6%), a wider cell (where the site was the same) by 0.01 eV (0.6%), and more held layers by 0.13 eV (7.0%), where the percentages are of those energies' mean size.", "method": "Plane-wave PAW DFT in our DFT code. rev-vdW-DF2 made the structures and vibrations, from starts that learned potentials proposed, and r²SCAN+rVV10, optB88-vdW and RPBE are single points on those structures. optB88-vdW is close kin to rev-vdW-DF2, so their agreement shows little. RPBE has no dispersion, so it binds large fragments too weakly, to the slab and to each other. A star marks what is adsorbed. Energies are electronic, with no zero-point energy unless they say so. PET-MAD ran with D3 dispersion. The slab is Ru100, with its lowest 50 atoms held, in a cell of 1.69 nm² by 25 Å, with a dipole correction. Its k-mesh is 2×2 shifted for structures and 2×2 shifted for energies, which are extrapolated from a Gaussian smearing of 0.2 eV. Each energy had a search for lower electronic states. rev-vdW-DF2's also tested for a magnet, and the other methods have spin only where it found one. In a bond or a structure the slab's atoms are marked (s) and the layer's (l), and z is from the slab's highest atom under the layer alone. Atoms count as bonded within 1.22 times the sum of their covalent radii plus 0.1 Å, and hollows of different stacking aren't told apart. Wavenumbers are with the slab held still, so by the reduced mass the stretch of a bond to one of its atoms is too low, by up to about half where that atom is much the lighter. The layer is held still too, so the stretch of a heavy atom's bond to one of its light atoms can be several times too low. The layer's copies are spectators, and whatever the equation names is added to them. Every structure has that same count, which stay whole on the slab but are arranged anew, and its energy is taken against the layer alone, as its own search arranged it, which needn't be the lowest way. What is added can squeeze the spectators into the rest of a small cell, which can cost more than on a wide face at this coverage. Only a metal atom that is added, bare or in a complex, may bond to spectators, and not if one of its ligands is their like. Any other bond to one counts as another species, and so as another step. Whether such a layer would form, or last at a process's temperature, isn't tested here. Each reactant and product is at its lowest found, in a cell of its own with the whole layer. But Ru(C2H5)Cp(CO)2* was sought by landing the free molecule, so a lower form may lie behind a barrier. A path may pass through such a form, and the values still count from the given one.", "the_layer_alone_in_rev-vdW-DF2": {"copies_by_their_bonds": {"C to 2 Ru": 7, "C to 1 Ru": 3, "C to 3 Ru": 3, "C to 4 Ru; O to 1 Ru": 1, "C to 3 Ru; O to 1 Ru": 1}}, "search": "The learned potential PET-MAD began 18 scans and 40 guesses with the bonds half made, tried tops in 64 further arrangements of the spectators, and refined the lowest. Another search began from a low pose of Ru(C2H5)Cp(CO)2* that DFT had relaxed. DFT tried only the lowest few paths, and a lower one may exist. Moves between sites, of the spectators too, are taken to be faster than the step.", "known_errors": ["Against 15 barriers of small molecules on Ru, Rh, Ir and NiAl, derived from measurements (three are those of functionals that match molecular beams, one of them RPBE), the mean absolute error was 0.41 eV (46% of the mean size) in rev-vdW-DF2, 0.50 (55%) in r²SCAN+rVV10, 0.35 (39%) in optB88-vdW and 0.16 (18%) in RPBE. On average rev-vdW-DF2 put the 7 from the gas 0.56 eV (77%) too low, the 5 splittings on the surface 0.29 eV (31%) too low and the 3 recombinations 0.28 eV (22%) too high. In rev-vdW-DF2, 29 differences between them of over 0.2 eV (0.87 on average) were 58% off, and 86% had the right sign. So rev-vdW-DF2 missed our pass mark (0.2 eV and 25%, with differences under 50% off and 85% right in sign). RPBE met it. Trends between faces are barely tested. No measured case had a halogen, a precursor or a large ligand, or was on Mo or a silicide.", "In all 26 whole reactions that were checked against tabulated enthalpies (of metal halides, carbonyls and RuO₄), all four methods put the way from the gaseous precursor to the film too far uphill, by a mean 1.6 to 1.9 eV a molecule (47% to 57% of the mean size). Their spread doesn't show this error, and how it's shared among the steps is unknown.", "That check is of clean faces. Among spectators only two values were checked, water's binding among O on Ru and CO's barrier to burning among O on Rh (with 0.44 of a layer, against the measured 0.5), and the mean absolute error was 0.18 eV (20% of the mean size) in rev-vdW-DF2, 0.33 (37%) in r²SCAN+rVV10, 0.18 (21%) in optB88-vdW and 0.27 (30%) in RPBE. These are too few for a pass.", "A lower arrangement may exist. A fragment that is no step's reactant has seldom had such a start.", "Of 161 random states and tops on covered faces, a search twice as long from another seed found one lower by over 0.1 eV for 29 (18%), by 1.12 eV at most, and only a higher one for 25. It found one for 1 of the 2 that had none.", "In 14 random cases with no spin in the narrower cells, VASP's r²SCAN+rVV10 gave the saddles' heights over their two ends within 0.008 eV of this program's on average (1.0% of their mean size), and 0.04 eV at worst."], "outcome": "The top is a saddle that was converged on DFT's forces, with a negative curvature along its mode. DFT relaxations from its two sides gave the structures before and after it. Those could stop at 0.05 eV/Å, so either may be a shelf and no true minimum.", "top_above_the_free_molecule_eV": {"clean": {"rev-vdW-DF2": -2.29, "r²SCAN+rVV10": -2.82, "optB88-vdW": -2.09, "RPBE": 0.53}}, "rates": {"about": "By transition-state theory, at kT/h over the highest in free energy of the top and the two sides, with no tunnelling, diffusion or count of equivalent paths. Where two fragments meet, a constant is per site, and is to be multiplied by both coverages. The adsorbate's atoms vibrate harmonically on a rigid slab, with imaginary modes and those under 50 cm⁻¹ raised to that, which understates the entropy of what is loosely bound. They leave out the layer's own vibrations and the entropy of its arrangements. The products apart have no energy here, so no rise to them is counted.", "°C": [200, 300, 400], "from_the_gas": {"about": "Of an ideal gas that is trapped at every collision, and then either leaves or takes this step, on 15 sites a nm². It assumes a free way to where the path begins, which may be a ready hole in the layer, so the real chance may be orders of magnitude lower.", "collisions_per_site_and_s_at_10_Pa": [5100.0, 4600.0, 4300.0], "log10_chance_per_collision_if_the_way_in_is_free": {"rev-vdW-DF2": [0.0, 0.0, 0.0], "r²SCAN+rVV10": [0.0, 0.0, 0.0], "optB88-vdW": [0.0, -0.1, -0.8], "RPBE": [-43.3, -37.2, -32.8], "range": [43.3, 37.2, 32.8], "range_without_RPBE": [0.0, 0.1, 0.8]}}}, "in_rev-vdW-DF2": {"apart": {"Ru(C2H5)Cp(CO)2*": "Ru to 3 Ru; C to 3 Ru; O to 1 Ru (×2); C to 2 Ru"}, "along_the_path": {"before": {"eV_against_the_top_on_the_structures_mesh": -1.03, "parting_C5–H8_Å": 1.1, "bonded": "Ru to 3 Ru; C to 2 Ru; O to 1 Ru (×2); C to 3 Ru"}, "top": {"eV_against_the_top_on_the_structures_mesh": 0.0, "parting_C5–H8_Å": 1.61, "bonded": "Ru to 3 Ru; C to 1 Ru; H to 1 Ru; C to 3 Ru (×2); O to 1 Ru (×2)"}, "after": {"eV_against_the_top_on_the_structures_mesh": -0.37, "parting_C5–H8_Å": 2.36, "bonded": "Ru to 3 Ru; C to 1 Ru; H to 4 Ru; C to 3 Ru (×2); O to 1 Ru (×2)"}}, "at_the_top": {"bonds_to_the_slab_Å": {"Ru1–Ru(s)": [2.72, 2.84, 3.0], "C5–Ru(s)": [2.4], "H8–Ru(s)": [1.75], "C19–Ru(s)": [2.07, 2.08, 2.48], "O20–Ru(s)": [2.14], "C21–Ru(s)": [2.21, 2.21, 2.35], "O22–Ru(s)": [2.22]}, "own_bonds_Å": {"Ru1–C2": 2.21, "C2–C5": 1.5, "Ru1–C9": 2.29, "Ru1–C11": 2.27, "C9–C11": 1.42, "Ru1–C13": 2.23, "C11–C13": 1.43, "Ru1–C15": 2.27, "C13–C15": 1.44, "Ru1–C17": 2.29, "C9–C17": 1.44, "C15–C17": 1.42, "Ru1–C19": 2.12, "C19–O20": 1.27, "Ru1–C21": 2.01, "C21–O22": 1.24}, "bader_charge_e": -0.63, "bader_charges_e": {"Ru1": 0.68, "C2": -0.16, "C5": -0.15, "C9": -0.08, "C11": -0.07, "C13": -0.09, "C15": -0.07, "C17": -0.07, "C19": 0.33, "O20": -1.03, "C21": 0.44, "O22": -1.06}, "work_function_eV": {"the_layer_alone": 6.63, "with_it": 5.6}, "wavenumbers_cm-1": "916i 70 98 108 117 131 155 176 200 223 255 272 297 309 318 330 335 358 371 373 402 414 458 463 538 564 575 601 767 772 811 817 844 868 875 939 945 990 1007 1026 1051 1053 1058 1077 1112 1126 1150 1245 1296 1342 1349 1352 1373 1405 1417 1459 1462 2582 3014 3056 3071 3146 3151 3159 3166 3174", "to_the_nearest_spectators_Å": ["H3–O(l) 2.36", "C5–C(l) 2.74", "O20–C(l) 2.74"]}}, "notes": ["Ru(C2H5)Cp(CO)2* is bound differently on the clean face (Ru to 4 Ru; C to 1 Ru (×4); O to 1 Ru (×2); C to 3 Ru), so the two faces' values are of unlike states.", "In RPBE the reactant lies above the free molecule at this structure, so barriers and rates from that state mean little there."], "doubts": ["The barrier to getting through the layer from the gas has no estimate here, and may be what limits this step."], "run_times": ["a search for a fragment's layers with the learned potential PET-MAD (170 atoms): 7,143 s on 16 vCPUs (AMD EPYC).", "anneals by molecular dynamics, and relaxations with a learned potential, and not DFT (130 atoms): 87 s on one shared H100.", "relaxations with a learned potential, and not DFT (130 atoms): 2 s on one shared H100.", "rev-vdW-DF2 relaxation of a slab in our DFT code, 4 runs (130 atoms): 490 to 1,223 s each on 16 vCPUs (Intel Xeon).", "rev-vdW-DF2 single point on a slab in our DFT code, with a search for lower electronic states, 3 runs (130 to 152 atoms): 95 to 1,953 s each on 16 vCPUs (Intel Xeon).", "a search for a fragment's poses with the learned potential PET-MAD (122 atoms): 2,779 s on 16 vCPUs (AMD EPYC).", "a search for a step's saddles with the learned potential PET-MAD, 3 runs (122 to 152 atoms): 2,142 to 2,674 s each on 16 vCPUs (AMD EPYC, Intel Xeon).", "a search for a fragment's poses among spectators with the learned potential PET-MAD (152 atoms): 3,620 s on 16 vCPUs (Intel Xeon).", "rev-vdW-DF2 search for a saddle and its ends in our DFT code, with the learned potential PET-MAD choosing the steps, 2 runs (152 atoms): 3,036 to 4,475 s each on 16 vCPUs (AMD EPYC, Intel Xeon).", "r²SCAN+rVV10 single point on a slab in our DFT code, with a search for lower electronic states, 2 runs (130 to 152 atoms): 406 to 918 s each on 16 vCPUs (Intel Xeon).", "optB88-vdW single point on a slab in our DFT code, with a search for lower electronic states, 2 runs (130 to 152 atoms): 94 to 113 s each on 16 vCPUs (AMD EPYC, Intel Xeon).", "RPBE single point on a slab in our DFT code, with a search for lower electronic states, 2 runs (130 to 152 atoms): 64 to 107 s each on 16 vCPUs (AMD EPYC, Intel Xeon).", "rev-vdW-DF2 force constants of an adsorbate by finite differences in our DFT code, 4 runs (152 atoms): 1,888 to 3,502 s each on 16 vCPUs (Intel Xeon)."]}